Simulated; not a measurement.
{"formula": "LaYRh6B4", "space_group": "Pmmm", "property": "relaxed structure and formation energy", "method": {"name": "r²SCAN", "program": "dft", "known_error": "On alloys and other crystals with few anions or none in our tests, it missed measured formation enthalpies by 0.05 eV per atom and volumes by 1.5% on average. Its competing phases and elements may have used any of our builds. Put on one zero, their energies agreed within 0.13 meV per atom in nine of ten, but about one magnetic run in fifty ended in another state."}, "notes": ["A learned potential took the relaxation's first steps, and DFT finished it. No distortion of lower symmetry was looked for, except any that an order of spins or orbitals brings, so the crystal may be unstable against one.", "The hull is built from a list of measured and predicted phases of these elements, in the same method. Most of those were relaxed by a learned potential and then loosely by DFT, which in a few left the potential's cell as it was.", "In our tests the cohesive energies of 22 transition metals missed by 0.4 eV per atom on average, and a compound carries its elements' errors in proportion.", "The states at the Fermi level are averaged over about 0.1 eV.", "A label such as Rh1 counts that element's sites, in the structure's order.", "Our list of phases has no other structure of this formula, so none was compared.", "The relaxed crystal is itself among the listed phases, one from the Materials Project."], "values": {"formation_energy_eV_per_atom": -0.746, "energy_above_hull_meV_per_atom": 20, "cohesive_energy_eV_per_atom": 6.2, "band_gap_eV": 0.0, "states_at_fermi_level_per_eV_per_atom": 0.41, "unenhanced_sommerfeld_coefficient_mJ_per_K2_per_mol_of_atoms": 0.96, "density_g_per_cm3": 9.2, "volume_Å3_per_atom": 13.36, "magnetic_order": "none", "dimensions_of_bonding": 3, "is_polar": false, "nearest_neighbours_Å": {"Rh–B": 2.21, "Y–Rh": 3.1, "La–La": 3.12}, "neighbours": {"La": "2 La at 3.12 Å, 12 Rh (4 at 3.14 and 8 at 3.18 Å) and 6 B at 3.15 Å", "Y": "12 Rh (8 at 3.10 and 4 at 3.14 Å), 2 Y at 3.12 Å and 6 B at 3.14 Å", "Rh1": "4 B at 2.21 Å, 6 Rh (4 at 2.69 and 2 at 3.12 Å) and 4 Y at 3.14 Å", "Rh2": "4 B at 2.22 Å, 6 Rh (4 at 2.76 and 2 at 3.12 Å) and 4 La at 3.14 Å", "Rh3": "4 B (2 at 2.21 and 2 at 2.22 Å), 6 Rh (2 at 2.69, 2 at 2.76 and 2 at 3.12 Å), 2 Y at 3.10 Å and 2 La at 3.18 Å", "B1": "6 Rh at 2.21 Å, 2 Y at 3.14 Å and 1 La at 3.15 Å", "B2": "6 Rh at 2.22 Å, 1 Y at 3.14 Å and 2 La at 3.15 Å [BRh₆YLa₂ tricapped trigonal prism]"}, "lowest_mixture_of_other_formulas": [{"formula": "Y3Rh8B6", "space_group": "Fmmm", "share_of_atoms": 0.304, "formation_energy_eV_per_atom": -0.787, "structure_is_from": "our own calculations"}, {"formula": "La2Rh5B4", "space_group": "Fmmm", "share_of_atoms": 0.295, "formation_energy_eV_per_atom": -0.762, "structure_is_from": "the Materials Project"}, {"formula": "La2Rh9B6", "space_group": "P6/mmm", "share_of_atoms": 0.253, "formation_energy_eV_per_atom": -0.709, "structure_is_from": "the Materials Project"}, {"formula": "YRh3B", "space_group": "Pm-3m", "share_of_atoms": 0.149, "formation_energy_eV_per_atom": -0.828, "structure_is_from": "the Materials Project"}], "energy_above_that_mixture_meV_per_atom": 20}, "structure": {"cell": {"a": 3.118, "b": 5.447, "c": 9.44}, "sites": [["La", "1a", 0, 0, 0], ["Y", "1g", 0, 0.5, 0.5], ["Rh", "1d", 0.5, 0, 0.5], ["Rh", "1f", 0.5, 0.5, 0], ["Rh", "4v", 0.5, 0.2531, 0.255], ["B", "2q", 0, 0, 0.3342], ["B", "2r", 0, 0.5, 0.1677]], "relaxed_in": "r²SCAN", "before_relaxation": {"source": "a calculated one from the Materials Project", "space_group": "Pmmm", "cell": {"a": 3.13, "b": 5.502, "c": 9.535}, "sites": [["La", "1a", 0, 0, 0], ["Y", "1g", 0, 0.5, 0.5], ["Rh", "1d", 0.5, 0, 0.5], ["Rh", "1f", 0.5, 0.5, 0], ["Rh", "4v", 0.5, 0.2527, 0.2547], ["B", "2q", 0, 0, 0.3338], ["B", "2r", 0, 0.5, 0.1669]]}}, "notes_on_the_results": {"notes": ["The formation energy is relative to double hcp La, hcp Y (ferromagnetic in r²SCAN, unlike the real metal; the moments lower that metal by about 40 meV per Y atom), fcc Rh and α-rhombohedral B.", "No lower state came from starting with parallel spins."]}, "run_times": {"relaxation_and_ground_state": ["The learned potential PET-MAD, first guess at the structure, which DFT may not use (12 atoms): 23 s on 4 vCPUs (AMD EPYC).", "r²SCAN single point, 5 runs (12 atoms): from 11 s (210 k-points, light settings) to 23 s (560 k-points) on 4 vCPUs (AMD EPYC), summing to 83 s.", "r²SCAN relaxation (12 atoms, 240 k-points, 6 steps): 9 s on 16 vCPUs (AMD EPYC).", "r²SCAN single point with band energies (12 atoms, 270 k-points, bands at 255 k-points): 10 s on 16 vCPUs (AMD EPYC).", "Together these used 12 vCPU-minutes."]}}